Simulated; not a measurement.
{"material": "amorphous Al₆₀La₃₃Mg₇ oxynitride with 21% N", "family": "amorphous high-κ oxides", "design": {"base": "Al", "second": "La", "second_percent": 33, "third": "Mg", "third_percent": 7, "fourth": null, "fourth_percent": 0, "nitrogen": 21}, "nominal_atomic_percent": {"Al": 25.8, "La": 14.19, "Mg": 3.01, "N": 11.97, "O": 45.03}, "method": "One cell of this glass, which learned potentials quenched from the melt and DFT then relaxed. One cell's values scatter about the glass's. Springs kept the hot anions from pairing. So fast a quench leaves more disorder than a real glass has, and the composition may really crystallise or unmix. VASP then calculated the cells in r²SCAN+rVV10 at one k-point, without spin. A cell counts as relaxed if no force is over 0.15 eV/Å. A learned potential proposes how the ions follow a strain or a field, and directions in which it slides are pinned. That can leave one cell's modulus a fifth too high. The moduli are Voigt's averages, an upper bound. Neighbours are counted within 1.32 times the cation's usual distance to its three nearest anions, and their means are over the cations. The mean bond length averages each kind of bond's median. The formation energy is from the elements' crystals and molecules, whose runs had their own cutoff and k-meshes, with no correction. The electrons' responses are plain r²SCAN's. The spectrum is of independent electrons on a finer mesh, with the empty bands raised by HSE06's shift. Tauc's line is fitted where α is 30,000 to 200,000 per cm, and no gap is given where it ends well below the cells' lowest transitions. The index is at 633 nm, from ε∞ in a finite field, with that spectrum's dispersion.", "check_against_measurements": {"summary": "Against measurements on dense films and bulk glasses of oxides and oxynitrides, this method's mean error, and its root-mean-square error in a change, were: density 1% low and 5% (45 cases); Young's modulus 18% low and 21% (29 cases); index 1% high and 3% (34 cases); dielectric constant κ 3% low and 37% (76 cases); Tauc gap 13% low and 23% (31 cases, and 1 with no value). Over amorphous materials of all sorts, they were 1% high and 2% for 50 bond lengths, and 1% high and 13% for 53 coordination numbers. No formation energy or thermal conductivity was compared.", "properties": {"density": {"bar": "met", "least_change_taken_as_resolved": "12%"}, "Young's modulus": {"bar": "missed, with an error in a change of 21% (23% among films), against a bar of 11% and 64% for predicting no change", "least_change_taken_as_resolved": "26%"}, "refractive index": {"bar": "missed, with an error in a change of 4.1% among films, against a bar of 3.5% and 19% for predicting no change", "least_change_taken_as_resolved": "7%"}, "dielectric constant κ": {"bar": "missed, with an error in a change of 37% (45% among films), against a bar of 15% and 90% for predicting no change", "least_change_taken_as_resolved": "57%"}, "Tauc gap": {"bar": "missed, with an error in a change of 23%, against a bar of 9% and 39% for predicting no change", "least_change_taken_as_resolved": "26%"}, "mean bond length": {"bar": "missed, with an error in a change of 2.7% among films, against a bar of 2% and 22% for predicting no change", "least_change_taken_as_resolved": "4%"}, "mean coordination number": {"bar": "missed, with an error in a change of 13% (15% among films), against a bar of 10% and 69% for predicting no change", "least_change_taken_as_resolved": "17%"}}}, "atoms_in_the_cell": {"Al": 25, "La": 15, "Mg": 3, "N": 12, "O": 45}, "density_g_per_cm3": 4.458, "youngs_modulus_gpa": 111.169, "mean_coordination": 5.116, "mean_bond_length_angstrom": 2.165, "formation_energy_ev_per_atom": -2.948, "static_dielectric_constant": 14.125, "refractive_index": 1.937, "tauc_gap_ev": 4.677, "bulk_modulus_gpa": 85.642, "shear_modulus_gpa": 43.302, "electronic_dielectric_constant": 3.639, "hse06_gap_between_levels_at_gamma_ev": 3.724, "failures": [], "structure_from_the_learned_potential": {"cubic_cell_side_angstrom": 11.125, "positions_angstrom": {"Al": [[3.782, 3.05, 8.222], [5.439, 10.893, 1.166], [9.953, 5.28, 6.003], [7.32, 10.07, 3.843], [0.977, 5.133, 8.104], [4.929, 5.222, 3.393], [9.533, 7.986, 4.466], [7.906, 9.576, 8.123], [4.223, 2.935, 5.239], [1.841, 1.348, 4.386], [0.537, 6.35, 3.339], [10.066, 7.558, 7.869], [7.838, 6.962, 9.84], [5.498, 10.01, 6.183], [8.478, 0.953, 1.51], [2.079, 7.925, 8.398], [1.106, 8.956, 11.101], [1.674, 3.798, 10.418], [0.437, 1.036, 1.132], [7.446, 7.473, 5.927], [4.716, 8.815, 3.274], [6.279, 5.085, 7.697], [2.543, 10.652, 7.048], [7.013, 4.574, 5.073], [1.833, 4.587, 5.208]], "La": [[7.786, 1.742, 6.561], [5.053, 8.355, 9.46], [7.124, 7.033, 2.238], [2.651, 3.183, 2.12], [10.184, 3.257, 3.555], [0.574, 2.054, 7.067], [1.481, 9.631, 3.023], [9.335, 3.841, 9.22], [10.542, 6.493, 0.313], [3.733, 6.914, 5.756], [6.103, 2.361, 2.82], [2.934, 0.52, 10.447], [5.216, 4.658, 10.605], [10.409, 10.863, 9.586], [3.161, 6.838, 1.426]], "Mg": [[10.163, 0.172, 4.08], [0.124, 9.734, 6.321], [6.131, 0.724, 9.781]], "N": [[4.88, 7.011, 3.142], [9.372, 7.038, 6.133], [10.643, 4.312, 7.373], [6.378, 5.977, 6.102], [0.601, 1.113, 2.972], [1.494, 0.106, 5.628], [7.732, 8.341, 4.266], [6.071, 2.97, 5.14], [9.707, 9.401, 7.754], [1.442, 2.321, 0.27], [1.156, 10.608, 0.556], [3.563, 4.612, 4.486]], "O": [[4.723, 4.5, 8.248], [5.169, 6.9, 0.221], [2.449, 8.519, 10.041], [4.804, 4.19, 1.915], [8.356, 2.559, 2.24], [1.809, 9.016, 7.077], [8.519, 11.029, 2.966], [6.043, 9.837, 2.538], [10.69, 8.563, 10.393], [6.734, 4.997, 3.368], [4.539, 9.151, 4.973], [6.689, 8.808, 6.977], [7.427, 3.737, 7.95], [2.983, 4.75, 0.013], [1.231, 2.971, 4.877], [1.6, 0.267, 8.458], [9.271, 6.464, 9.022], [4.4, 1.159, 1.459], [3.53, 1.816, 3.989], [9.736, 1.608, 5.293], [0.362, 4.883, 9.976], [2.105, 5.369, 6.721], [1.075, 7.848, 1.345], [7.306, 0.098, 8.362], [6.948, 0.685, 0.666], [3.666, 7.288, 8.03], [2.091, 3.542, 8.708], [0.632, 6.936, 8.258], [0.186, 5.293, 4.747], [7.502, 8.664, 9.625], [4.635, 2.107, 9.496], [3.518, 9.251, 2.094], [10.556, 9.421, 4.51], [8.749, 4.28, 5.157], [4.287, 10.47, 7.378], [1.887, 7.333, 3.874], [10.024, 7.009, 3.039], [5.031, 10.394, 10.657], [0.887, 5.087, 2.147], [6.647, 10.988, 5.215], [6.486, 6.147, 9.11], [3.439, 2.364, 6.687], [9.82, 1.733, 8.445], [9.874, 0.963, 0.506], [8.168, 6.231, 0.295]]}}, "structure_relaxed_by_dft": {"cubic_cell_side_angstrom": 11.148, "positions_angstrom": {"Al": [[3.782, 3.072, 8.251], [5.453, 10.896, 1.163], [9.981, 5.31, 6.006], [7.341, 10.084, 3.849], [0.994, 5.149, 8.127], [4.963, 5.216, 3.423], [9.553, 8.004, 4.475], [7.915, 9.606, 8.131], [4.215, 2.954, 5.261], [1.84, 1.351, 4.394], [0.519, 6.353, 3.343], [10.104, 7.591, 7.893], [7.871, 6.991, 9.861], [5.506, 10.032, 6.191], [8.488, 0.945, 1.527], [2.088, 7.959, 8.394], [1.128, 8.983, 11.104], [1.678, 3.808, 10.447], [0.429, 1.046, 1.14], [7.463, 7.491, 5.947], [4.733, 8.823, 3.282], [6.287, 5.108, 7.719], [2.548, 10.674, 7.049], [7.036, 4.582, 5.089], [1.831, 4.594, 5.213]], "La": [[7.817, 1.74, 6.586], [5.061, 8.355, 9.474], [7.151, 7.046, 2.269], [2.655, 3.18, 2.128], [10.203, 3.243, 3.601], [0.587, 2.063, 7.09], [1.497, 9.641, 3.019], [9.359, 3.879, 9.183], [10.574, 6.519, 0.298], [3.729, 6.931, 5.753], [6.078, 2.302, 2.868], [2.936, 0.506, 10.472], [5.237, 4.662, 10.638], [10.417, 10.896, 9.611], [3.167, 6.81, 1.463]], "Mg": [[10.191, 0.164, 4.087], [0.125, 9.751, 6.322], [6.118, 0.73, 9.793]], "N": [[4.891, 7.013, 3.178], [9.401, 7.07, 6.152], [10.678, 4.332, 7.371], [6.397, 5.991, 6.117], [0.599, 1.133, 2.98], [1.493, 0.109, 5.633], [7.752, 8.358, 4.288], [6.065, 2.996, 5.156], [9.727, 9.438, 7.765], [1.44, 2.32, 0.271], [1.143, 10.638, 0.557], [3.558, 4.624, 4.486]], "O": [[4.743, 4.509, 8.281], [5.141, 6.9, 0.204], [2.462, 8.606, 10.013], [4.817, 4.186, 1.944], [8.356, 2.527, 2.312], [1.818, 9.034, 7.061], [8.548, 11.025, 2.965], [6.061, 9.849, 2.543], [10.733, 8.58, 10.394], [6.768, 5.02, 3.389], [4.55, 9.171, 4.978], [6.698, 8.836, 6.987], [7.428, 3.747, 7.958], [3.0, 4.736, 0.019], [1.234, 2.978, 4.873], [1.597, 0.26, 8.466], [9.306, 6.494, 9.041], [4.404, 1.13, 1.479], [3.531, 1.827, 4.01], [9.753, 1.592, 5.316], [0.378, 4.902, 9.995], [2.104, 5.36, 6.733], [1.099, 7.865, 1.312], [7.308, 0.103, 8.373], [6.956, 0.688, 0.681], [3.669, 7.299, 8.034], [2.098, 3.557, 8.738], [0.648, 6.955, 8.269], [0.187, 5.3, 4.752], [7.519, 8.688, 9.627], [4.622, 2.116, 9.528], [3.535, 9.252, 2.102], [10.584, 9.433, 4.511], [8.772, 4.299, 5.182], [4.294, 10.495, 7.383], [1.868, 7.348, 3.87], [10.044, 7.03, 3.041], [5.045, 10.409, 10.671], [0.886, 5.106, 2.139], [6.658, 11.011, 5.213], [6.527, 6.152, 9.14], [3.427, 2.393, 6.711], [9.832, 1.747, 8.439], [9.887, 0.975, 0.521], [8.201, 6.304, 0.309]]}}, "run_times": ["melt and quench on the learned potential PET-MAD-S 1.6 (with VASP's single points, to correct its pressure), 6 runs (100 atoms): 3,209 to 8,544 s each on 4 vCPUs (AMD EPYC, Intel Xeon).", "r²SCAN+rVV10 relaxation in VASP, 6 runs (100 atoms): 346 to 4,609 s each on 16 vCPUs (AMD EPYC).", "r²SCAN response to a field in VASP, 4 runs (100 atoms): 1,410 to 2,118 s each on 16 vCPUs (AMD EPYC).", "r²SCAN response to a field in VASP (again, by damped steps, as the Born charges had missed their sum rule) (100 atoms): 3,282 s on 16 vCPUs (AMD EPYC).", "r²SCAN+rVV10 force constants in VASP, 4 runs (100 atoms): 990 to 1,377 s each on 16 vCPUs (AMD EPYC).", "r²SCAN+rVV10 elastic constants in VASP, 6 runs (100 atoms): 924 to 2,236 s each on 16 vCPUs (AMD EPYC, Intel Xeon).", "HSE06 levels in VASP, 4 runs (100 atoms): 216 to 348 s each on 16 vCPUs (AMD EPYC).", "r²SCAN optical spectrum in VASP, 4 runs (100 atoms): 535 to 1,297 s each on 16 vCPUs (AMD EPYC, Intel Xeon)."]}